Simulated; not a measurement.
{"formula": "Ta6NbGa", "space_group": "Pm-3", "property": "plasma frequency and Fermi velocity", "method": {"name": "r²SCAN", "program": "The DFT code and BoltzTraP2 26.3.1", "known_error": "In our tests on 28 metals, its plasma frequencies missed the measured ones by 13% in the median and were mostly too high, most of all in the magnets Fe and FeSn, at 1.7 and 2.6 times the measured."}, "notes": ["BoltzTraP2 interpolated the bands from 589 irreducible k-points. The sums over the Fermi surface are at 300 K, without spin–orbit coupling. The plasma frequency is Drude's, unscreened. All electrons are taken to have one mean free path λ, which isn't calculated. Correlations that make electrons heavier are left out."], "structure": {"cell": {"a": 5.219}, "sites": [["Ta", "6f", 0.248, 0, 0.5], ["Nb", "1a", 0, 0, 0], ["Ga", "1b", 0.5, 0.5, 0.5]], "relaxed_in": "r²SCAN", "starting_structure": "a calculated one from the Alexandria database"}, "values": {"plasma_frequency_eV": 3.24, "rms_fermi_velocity_1e5_m_per_s": 3.26, "resistivity_times_mean_free_path_1e-16_ohm_m2": 16.4}, "ground_state": {"method": "r²SCAN", "program": "dft", "energy_above_hull_meV_per_atom": 68, "magnetic_order": "none"}, "notes_on_the_results": {"notes": ["On their own k-mesh, these sums have 0.67 states per eV and atom at the Fermi level."]}, "run_times": {"this_property": ["r²SCAN single point with band energies, 2 runs (8 atoms, 432 k-points): 13 s (bands at 38 k-points) and 18 s (bands at 90 k-points) on 4 vCPUs (AMD EPYC).", "r²SCAN single point with band energies, 5 runs (8 atoms, 432 k-points): from 9 s (bands at 226 k-points) to 15 s (bands at 320 k-points) on 16 vCPUs (AMD EPYC), summing to 65 s.", "BoltzTraP2, band interpolation and Boltzmann transport, 4 runs (8 atoms, 8 bands): from 4 s (38 irreducible k-points) to 6 s (589 irreducible k-points) on 4 vCPUs (AMD EPYC), summing to 19 s.", "Together these used 21 vCPU-minutes."]}}